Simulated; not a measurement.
{"material": "amorphous SiO₂/largely crystalline HfO₂ with an oxide layer of 75% Ta and 25% Gd", "family": "dipole layers between amorphous silica and largely crystalline hafnia", "design": {"dopant": "Gd", "codopant": "Ta", "share": 75}, "added_cations_1e14_per_cm2": {"Gd": 1.81, "Ta": 5.44}, "method": "Learned potentials made this structure. NEP89 quenched the two films, and PET-MAD relaxed them, and then, with every mass set to 25 u, melted the middle of the stack at 5000 K, held it at 3200 K for 4.5 ps, cooled it to 1400 K in 9 ps and then to 100 K, and relaxed it. r²SCAN in VASP at 420 eV (PAW, Γ point, dipole correction) then relaxed it for up to 12 steps, towards 0.12 eV/Å. Atoms tagged 0 stayed where the potentials put them, and those tagged 2 moved as one body. A threshold shift is the vacuum step of a blank, which is the same stack with a layer of HfO₂, less this stack's. The learned potential is poor for open 4f shells, so it melted Y in place of Gd, and only the DFT relaxation tells the two apart. There Gd is trivalent, with its 4f electrons held in the core, so their levels are left out of the gap. Our DFT code has no PAW file of Eu, Gd or Yb with 4f in the core, so VASP calculated these cells. The undoped ones are our DFT code's.", "check_against_measurements": "This method missed its check: for six elements, differences between mean shifts were 0.32 V off, where 0.25 was allowed and predicting no change gives 0.44. That supports a large change's direction, and not its size. The other quantities are unchecked. Measured with Gd alone, in other stacks: about −0.35 V from a cap of unknown dose, though +0.11 V without the gate's silicon overlayer (Caraveo-Frescas et al., Applied Physics Letters, 2012).", "limits": "There is no silicon channel, gate metal or fixed charge, and the layer was put at the interface by hand. The potentials have no explicit long-range electrostatics. PET-MAD's energies favour large dipoles more than r²SCAN's do, so it probably exaggerates differences between layers. The slab's free faces can set its gap. The melt's height is fixed by an assumed volume for each oxide, which the added thickness mostly repeats.", "note": "This is one small glass. Its step scatters from glass to glass by 0.6 to 1.2 V, depending on the layer, so only the mean of many is a prediction. A state's shares are of its weight inside VASP's PAW spheres, and another division would give other shares.", "zero_of_the_shifts": "The blank only adds HfO₂ to HfO₂, which should shift nothing, yet its vacuum step lies 0.26 ± 0.05 V from that of the stack with no layer, for an unknown cause. So the zero of these shifts is unsure by about that much, and those from the blank were mostly more negative than the measured ones. This layer's mean shift is negative from the blank and positive from the stack with no layer, so the calculation doesn't show which way it moves a threshold.", "threshold_shift_of_all_cells_V": {"mean": -0.2, "standard_error": 0.069, "cells": 125, "mean_from_the_stack_with_no_layer": 0.067}, "r2SCAN": {"vacuum_step_hafnia_less_silica_eV": -0.765, "slab_gap_eV": 3.992, "highest_filled_state_shares": {"O": 0.96, "Si": 0.0, "Hf": 0.0, "Ta": 0.01, "Gd": 0.02}, "lowest_empty_state_shares": {"O": 0.12, "Si": 0.01, "Hf": 0.06, "Ta": 0.8, "Gd": 0.01}, "threshold_shift_V": -0.875, "largest_force_left_eV_per_angstrom": 0.479, "dopants": {"Gd": {"effective_coordination_number": 5.73, "oxygen_bond_angstrom": 2.297, "share_of_its_oxygens_on_Si": 0.38, "share_of_its_oxygens_on_Hf": 0.46}, "Ta": {"effective_coordination_number": 4.82, "oxygen_bond_angstrom": 1.929, "share_of_its_oxygens_on_Si": 0.08, "share_of_its_oxygens_on_Hf": 0.64}}, "Si_O_Si_bridges": 45, "oxygens_on_one_Si": 6, "O_O_bonds": 0}, "HSE06_on_that_structure": {"slab_gap_eV": 5.056}, "structure_from_the_learned_potentials": {"cell_angstrom": [10.5, 10.5, 30.0], "elements": "O O Si O Si O Si O O O O Si O Si O O Si O O O O O O Si O O O O Si O O O Si Si Si O O Si O O Si O Si O O Si Si O O Si O Si Si O Si Si O O O O O O O O O O O Si O O Si Si O O Hf Hf O O O Hf Hf O O O O Hf Hf O Hf O Hf Hf O O O O O O O Hf Hf O O O O O O O O O Hf Hf O O O Hf Hf O O Hf O Hf O O O O Hf O Hf Hf O Hf Hf O O O O O Hf O Hf O O O O O O O O O O O O Ta Ta Gd O O Ta O Ta O O Ta Gd Ta O O O O", "tags": "00001100111011010101000000110000100001011011001110101111010001100100101011122122111212212221211121221111211112211212122221222111222112221212122111111111111111111111111111", "positions_angstrom": [[2.664, 7.051, 7.634], [5.564, 3.476, 8.105], [6.219, 0.589, 7.135], [2.446, 10.055, 9.045], [4.333, 4.196, 11.779], [7.26, 10.12, 10.647], [6.163, 3.412, 6.605], [1.375, 8.033, 5.601], [7.784, 9.19, 13.082], [6.644, 6.582, 10.154], [9.279, 7.08, 12.582], [8.824, 4.387, 7.423], [5.031, 5.657, 12.101], [4.662, 1.339, 11.936], [7.292, 1.156, 8.247], [0.438, 5.358, 11.455], [5.41, 6.345, 6.111], [4.078, 7.074, 10.011], [6.736, 7.254, 5.802], [0.136, 10.402, 10.317], [0.376, 8.959, 7.852], [8.032, 5.595, 8.103], [9.531, 3.603, 8.663], [0.558, 3.048, 8.685], [3.46, 4.846, 8.683], [6.916, 9.828, 6.401], [4.749, 2.863, 12.656], [5.407, 1.309, 10.416], [0.179, 8.973, 6.254], [4.008, 6.889, 5.417], [3.392, 2.081, 8.705], [5.607, 4.732, 5.787], [1.188, 3.933, 11.644], [7.649, 8.38, 6.593], [3.836, 6.4, 8.561], [9.908, 4.815, 6.282], [5.872, 1.86, 6.138], [9.276, 8.556, 13.273], [5.21, 6.528, 7.71], [9.234, 6.806, 10.037], [8.591, 3.118, 11.853], [7.77, 8.082, 8.203], [5.338, 6.891, 11.059], [8.439, 4.721, 11.539], [9.162, 8.438, 5.955], [3.307, 0.58, 8.083], [7.879, 6.789, 9.157], [0.895, 1.525, 14.591], [4.475, 6.912, 18.751], [0.934, 4.253, 6.177], [1.478, 3.631, 13.309], [4.21, 3.451, 8.969], [6.975, 1.094, 9.954], [5.643, 0.259, 12.71], [0.848, 9.932, 9.048], [6.582, 9.588, 12.066], [0.987, 2.714, 5.555], [4.922, 3.756, 10.364], [1.383, 4.032, 7.706], [1.86, 5.415, 5.543], [4.829, 0.07, 7.831], [1.218, 3.059, 10.148], [7.915, 2.205, 10.678], [2.594, 0.757, 6.628], [7.766, 3.491, 6.623], [7.885, 2.866, 13.289], [0.278, 0.039, 5.748], [2.464, 6.873, 6.014], [5.63, 8.278, 11.832], [0.528, 1.597, 7.937], [9.461, 5.985, 11.424], [1.073, 1.298, 6.407], [2.508, 3.627, 20.447], [2.77, 4.429, 11.537], [8.605, 4.897, 20.323], [2.483, 8.694, 24.162], [1.013, 8.697, 22.769], [3.107, 0.938, 11.905], [8.983, 8.705, 22.561], [2.485, 1.692, 24.162], [7.978, 9.59, 17.219], [7.582, 3.034, 20.044], [2.451, 6.742, 20.629], [1.337, 10.445, 24.583], [10.047, 1.565, 18.761], [2.484, 5.19, 24.16], [10.401, 3.443, 23.046], [6.924, 8.733, 19.025], [7.738, 5.195, 24.146], [3.782, 6.942, 24.532], [5.147, 6.944, 23.056], [8.878, 1.573, 20.45], [3.781, 10.443, 24.537], [4.969, 3.546, 20.973], [10.132, 5.166, 19.091], [7.713, 6.755, 20.261], [8.984, 1.694, 22.564], [6.417, 3.038, 16.441], [1.016, 5.192, 22.763], [5.145, 10.444, 23.059], [3.819, 5.216, 20.28], [10.185, 7.23, 20.818], [4.604, 10.404, 20.97], [0.337, 7.184, 17.324], [3.73, 8.698, 22.576], [4.309, 9.499, 18.637], [3.614, 10.454, 15.86], [7.357, 4.939, 18.591], [1.032, 0.002, 17.244], [6.259, 8.695, 22.763], [5.148, 3.443, 23.056], [7.793, 3.523, 15.151], [7.323, 0.805, 18.157], [6.261, 1.692, 22.77], [10.03, 3.314, 20.905], [10.402, 6.944, 23.045], [3.693, 8.346, 20.376], [9.034, 6.947, 24.514], [6.591, 10.442, 24.581], [7.736, 8.695, 24.148], [8.987, 5.196, 22.561], [6.595, 6.762, 18.352], [1.337, 3.444, 24.583], [9.032, 10.447, 24.525], [3.733, 1.691, 22.576], [10.236, 10.418, 20.894], [8.599, 8.598, 20.485], [9.491, 9.278, 18.745], [7.739, 1.693, 24.152], [10.399, 10.447, 23.049], [3.781, 3.44, 24.532], [6.003, 0.001, 19.449], [6.254, 3.184, 18.359], [6.261, 5.195, 22.762], [6.592, 3.448, 24.577], [1.34, 6.941, 24.577], [4.987, 6.931, 21.028], [9.032, 3.446, 24.517], [0.91, 6.812, 19.218], [3.733, 5.19, 22.576], [3.673, 1.972, 20.546], [1.015, 1.695, 22.767], [6.593, 6.946, 24.576], [7.558, 10.489, 20.789], [4.609, 4.36, 18.451], [5.633, 6.03, 16.664], [10.439, 9.57, 12.946], [3.317, 7.476, 16.361], [9.09, 0.08, 15.952], [0.431, 5.274, 15.403], [8.16, 7.419, 17.167], [10.197, 2.778, 11.965], [1.792, 8.8, 19.418], [3.845, 5.766, 17.077], [0.03, 1.281, 16.178], [0.955, 3.378, 18.989], [8.309, 5.383, 15.396], [3.152, 4.6, 15.665], [9.577, 6.667, 16.028], [9.337, 2.787, 16.042], [1.512, 3.827, 15.166], [2.033, 1.156, 19.657], [4.97, 1.715, 19.024], [0.744, 10.372, 19.095], [0.968, 0.807, 12.316], [4.278, 9.119, 16.733], [1.292, 2.834, 16.829], [9.497, 8.08, 14.858], [2.304, 5.42, 18.434], [6.142, 9.14, 16.453]]}, "structure_after_r2SCAN": {"cell_angstrom": [10.5, 10.5, 30.0], "elements": "O O Si O Si O Si O O O O Si O Si O O Si O O O O O O Si O O O O Si O O O Si Si Si O O Si O O Si O Si O O Si Si O O Si O Si Si O Si Si O O O O O O O O O O O Si O O Si Si O O Hf Hf O O O Hf Hf O O O O Hf Hf O Hf O Hf Hf O O O O O O O Hf Hf O O O O O O O O O Hf Hf O O O Hf Hf O O Hf O Hf O O O O Hf O Hf Hf O Hf Hf O O O O O Hf O Hf O O O O O O O O O O O O Ta Ta Gd O O Ta O Ta O O Ta Gd Ta O O O O", "tags": "00001100111011010101000000110000100001011011001110101111010001100100101011122122111212212221211121221111211112211212122221222111222112221212122111111111111111111111111111", "positions_angstrom": [[2.664, 7.051, 7.634], [5.564, 3.476, 8.105], [6.219, 0.589, 7.135], [2.446, 10.055, 9.045], [4.295, 4.173, 11.807], [7.213, 10.084, 10.618], [6.163, 3.412, 6.605], [1.375, 8.033, 5.601], [7.772, 9.138, 13.033], [6.662, 6.597, 10.175], [9.224, 6.984, 12.559], [8.824, 4.387, 7.423], [5.022, 5.63, 12.103], [4.636, 1.293, 11.935], [7.292, 1.156, 8.247], [0.39, 5.209, 11.566], [5.41, 6.345, 6.111], [4.089, 7.058, 10.014], [6.736, 7.254, 5.802], [0.109, 10.274, 10.356], [0.376, 8.959, 7.852], [8.032, 5.595, 8.103], [9.531, 3.603, 8.663], [0.558, 3.048, 8.685], [3.46, 4.846, 8.683], [6.916, 9.828, 6.401], [4.727, 2.821, 12.656], [5.36, 1.275, 10.407], [0.179, 8.973, 6.254], [4.008, 6.889, 5.417], [3.392, 2.081, 8.705], [5.607, 4.732, 5.787], [1.179, 3.786, 11.642], [7.649, 8.38, 6.593], [3.836, 6.4, 8.561], [9.908, 4.815, 6.282], [5.872, 1.86, 6.138], [9.208, 8.423, 13.316], [5.21, 6.528, 7.71], [9.263, 6.694, 10.034], [8.526, 3.022, 11.814], [7.77, 8.082, 8.203], [5.339, 6.869, 11.073], [8.371, 4.634, 11.556], [9.162, 8.438, 5.955], [3.307, 0.58, 8.083], [7.893, 6.784, 9.164], [0.25, 1.367, 14.546], [4.012, 6.461, 18.562], [0.934, 4.253, 6.177], [1.506, 3.068, 13.155], [4.21, 3.451, 8.969], [6.924, 1.058, 9.928], [5.662, 0.252, 12.713], [0.857, 9.871, 9.081], [6.563, 9.562, 12.05], [0.987, 2.714, 5.555], [4.875, 3.741, 10.383], [1.383, 4.032, 7.706], [1.86, 5.415, 5.543], [4.829, 0.07, 7.831], [1.25, 3.02, 10.129], [7.851, 2.186, 10.598], [2.594, 0.757, 6.628], [7.766, 3.491, 6.623], [7.826, 2.632, 13.227], [0.278, 0.039, 5.748], [2.464, 6.873, 6.014], [5.596, 8.261, 11.844], [0.528, 1.597, 7.937], [9.428, 5.864, 11.436], [1.073, 1.298, 6.407], [2.052, 3.047, 20.298], [2.729, 4.431, 11.634], [8.094, 4.323, 20.134], [1.966, 8.111, 23.944], [0.496, 8.114, 22.551], [3.098, 0.839, 11.917], [8.466, 8.122, 22.344], [1.968, 1.109, 23.944], [7.521, 9.048, 17.005], [7.094, 2.463, 19.842], [1.983, 6.207, 20.458], [0.82, 9.862, 24.365], [9.578, 1.006, 18.506], [1.967, 4.607, 23.942], [9.884, 2.86, 22.829], [6.452, 8.18, 18.804], [7.221, 4.612, 23.928], [3.265, 6.359, 24.314], [4.63, 6.361, 22.839], [8.368, 0.992, 20.222], [3.264, 9.86, 24.319], [4.482, 2.961, 20.778], [9.66, 4.648, 18.992], [7.249, 6.201, 20.062], [8.467, 1.111, 22.346], [5.888, 2.573, 16.253], [0.499, 4.609, 22.546], [4.628, 9.861, 22.841], [3.328, 4.645, 20.125], [9.713, 6.725, 20.632], [4.144, 9.816, 20.749], [-0.106, 6.552, 17.176], [3.213, 8.115, 22.358], [3.829, 9.014, 18.379], [3.115, 9.928, 15.568], [6.912, 4.389, 18.397], [0.54, -0.493, 17.029], [5.742, 8.112, 22.545], [4.631, 2.86, 22.838], [7.359, 3.102, 15.079], [6.902, 0.239, 18.002], [5.744, 1.109, 22.552], [9.502, 2.718, 20.707], [9.886, 6.361, 22.827], [3.241, 7.776, 20.132], [8.517, 6.364, 24.297], [6.074, 9.859, 24.363], [7.219, 8.112, 23.93], [8.47, 4.613, 22.344], [6.15, 6.213, 18.155], [0.82, 2.861, 24.365], [8.516, 9.864, 24.307], [3.216, 1.108, 22.358], [9.748, 9.876, 20.673], [8.109, 8.045, 20.277], [9.021, 8.722, 18.541], [7.222, 1.11, 23.934], [9.882, 9.864, 22.831], [3.264, 2.856, 24.314], [5.524, -0.554, 19.217], [5.764, 2.666, 18.171], [5.744, 4.612, 22.544], [6.075, 2.864, 24.36], [0.823, 6.358, 24.36], [4.498, 6.339, 20.824], [8.515, 2.863, 24.3], [0.448, 6.26, 19.083], [3.216, 4.607, 22.358], [3.204, 1.385, 20.345], [0.498, 1.112, 22.549], [6.076, 6.363, 24.358], [7.07, 9.916, 20.579], [4.187, 3.896, 18.324], [5.181, 5.542, 16.494], [10.441, 9.387, 13.11], [2.836, 6.978, 16.176], [8.561, -0.282, 15.803], [-0.037, 4.747, 15.093], [7.716, 6.896, 16.988], [10.113, 2.658, 11.846], [1.351, 8.231, 19.183], [3.383, 5.296, 16.935], [-0.549, 0.912, 16.191], [0.477, 2.856, 18.859], [7.836, 4.961, 15.221], [2.74, 4.086, 15.576], [9.164, 6.194, 15.82], [8.745, 2.42, 16.247], [1.116, 3.312, 15.003], [1.564, 0.58, 19.479], [4.523, 1.176, 18.836], [0.28, 9.796, 18.884], [0.919, 0.685, 12.349], [3.82, 8.624, 16.48], [0.873, 2.4, 16.715], [9.165, 7.803, 14.878], [1.857, 4.884, 18.31], [5.702, 8.676, 16.217]]}, "run_times": ["melt and quench of 2 cells with the learned potential PET-MAD, 64 runs (170 atoms): 2,797 to 6,468 s each on 4 vCPUs (AMD EPYC, Intel Xeon).", "r²SCAN relaxation in VASP, 127 runs (170 atoms): 1,144 to 11,300 s each on 16 vCPUs (AMD EPYC, Intel Xeon).", "HSE06 single point in VASP, 4 runs (170 atoms): 1,618 to 2,633 s each on 16 vCPUs (AMD EPYC)."]}